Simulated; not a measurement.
{"formula": "PrBi2O4Cl", "space_group": "P4/mmm", "property": "electronic permittivity and Born charges", "method": {"name": "HSE06 perturbation theory, with the ions held, on the structure from r²SCAN", "program": "our DFT code", "known_error": "In our tests of HSE06 on 19 crystals without moments, the electronic permittivity was typically 2% from the measured one, and at worst 35% too low, but no tested crystal had 4f in the core."}, "notes": ["The indices and the reflectance, at normal incidence, hold well below the gap and above the vibrations, and the polarisability is by Clausius and Mossotti's relation. A single permittivity is a mean over directions, and the single index and the reflectance follow from the mean electronic permittivity. The principal indices are listed lowest first, and the birefringence is their spread.", "Tensors have x along a and y in the plane of a and b, and a Born tensor is that of the atom at its site's listed position, with a row for each direction of the field.", "The structure's stability wasn't tested in HSE06.", "The values leave out spin–orbit coupling.", "The remaining notes are on the crystal's structure and ground state.", "Pr is calculated as trivalent, with its 4f electrons held in the core, so their moment and levels are left out. Its PAW file is pslibrary's, regenerated with an added f projector that was set by agreement with VASP.", "Pr's filled 4f level can really lie above the anions' bands, and narrow the gap greatly.", "The gap in r²SCAN is typically 20 to 30% too narrow, by our tests.", "With spin–orbit coupling a gap in r²SCAN is usually too narrow, so it needn't be nearer the real one than the gap without.", "The ground state's values with spin–orbit coupling are our DFT code's without it, plus the changes that VASP finds in r²SCAN, since our DFT code can't add it with our PAW files that hold 4f electrons in the core."], "caution": "The crystal's structure or ground state is in some doubt; see the notes after the results.", "structure": {"cell": {"a": 3.94, "c": 9.119}, "sites": [["Pr", "1a", 0, 0, 0], ["Bi", "2h", 0.5, 0.5, 0.282], ["O", "4i", 0, 0.5, 0.1642], ["Cl", "1b", 0, 0, 0.5]], "relaxed_in": "r²SCAN", "starting_structure": "a measured one from the Crystallography Open Database"}, "values": {"electronic_permittivity": 4.92, "refractive_index": 2.22, "principal_refractive_indices": [2.108, 2.271, 2.271], "birefringence": 0.164, "reflectance_below_the_gap": 0.143, "electronic_polarisability_Å3_per_formula_unit": 19.1, "electronic_permittivity_tensor": [[5.16, 0, 0], [0, 5.16, 0], [0, 0, 4.44]], "born_charges_e": [{"site": "Pr", "mean": 4.23, "tensor": [[3.76, 0, 0], [0, 3.76, 0], [0, 0, 5.17]]}, {"site": "Bi", "mean": 4.3, "tensor": [[5.13, 0, 0], [0, 5.13, 0], [0, 0, 2.63]]}, {"site": "O", "mean": -2.75, "tensor": [[-3.9, 0, 0], [0, -2.17, 0], [0, 0, -2.17]]}, {"site": "Cl", "mean": -1.83, "tensor": [[-1.88, 0, 0], [0, -1.88, 0], [0, 0, -1.74]]}]}, "ground_state": {"method": "r²SCAN", "program": "our DFT code", "energy_above_hull_meV_per_atom": 0, "magnetic_order_without_4f_moments": "none"}, "notes_on_the_results": {"notes": ["The remaining notes are on the crystal's structure and ground state.", "The ground state's band edges weren't searched for again with spin–orbit coupling, so its gap with that may be too wide."]}, "run_times": {"this_property": ["Our DFT code, HSE06 single point (8 atoms, 32 k-points): 19 s on 16 vCPUs (AMD EPYC).", "Our DFT code, HSE06 DFPT permittivity and Born charges with their ground state (8 atoms, 32 k-points, 256-point k-mesh for the field's response in a reduced basis, 400-point k-mesh for the sum of the electric susceptibility, 18-point k-mesh for the exact exchange in that response): 5.8 min on 32 vCPUs (AMD EPYC).", "Together these used 3.2 vCPU-hours."]}}